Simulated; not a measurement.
{"formula": "ErFeO3", "space_group": "Pnma", "property": "relaxed structure and ground state", "method": {"name": "PBE+D3", "program": "our DFT code", "in_general": "The crystal is relaxed with density functional theory in our DFT code, a plane-wave PAW code, using PBE+D3, with spin. That is PBE, a GGA functional, with the D3(BJ) correction for dispersion forces. DFT starts from a learned potential's guess (PET-MAD or PET-OMat) where that lies near the starting structure, and from the starting structure too where the guess goes far. A few collinear magnetic orders are tried wherever a moment survives, and the relaxation keeps the starting symmetry unless such an order lowers it. All this is at 0 K, for perfectly ordered crystals, without zero-point energy, spin–orbit coupling or a Hubbard U.", "caveats": ["Holding 4f in the core can leave false steps in formation energy against La and Lu, which keep it in the valence. We haven't measured them in PBE+D3. A frozen 4f shell overstates the lanthanides' contraction. In our r²SCAN tests against measured cells, insulators' volumes were typically 2% too large with Pr or Nd and 1 to 2% too small with Dy to Tm, against 0.5% too large with Y, La or Lu.", "Our PAW files hold the 4f electrons of Er in the core, as those of a trivalent ion, so its 4f moments and levels are left out unless a method treats that shell by name."]}, "notes": ["Er is calculated as trivalent, with its 4f electrons held in the core, so their moment and levels are left out. Its PAW file is pslibrary's, regenerated by Quantum ESPRESSO 7.5's atomic code with an added f projector that was set by agreement with VASP.", "Holding 4f in the core can leave false steps in formation energy against La and Lu, which keep it in the valence. We haven't measured them in PBE+D3. A frozen 4f shell overstates the lanthanides' contraction. In our r²SCAN tests against measured cells, insulators' volumes were typically 2% too large with Pr or Nd and 1 to 2% too small with Dy to Tm, against 0.5% too large with Y, La or Lu."], "structure": {"cell": {"a": 5.609, "b": 7.551, "c": 5.206}, "sites": [["Er", "4c", 0.0756, 0.25, 0.4776], ["Fe", "4a", 0, 0, 0], ["O", "4c", 0.457, 0.25, 0.6191], ["O", "8d", 0.1921, 0.5602, 0.6898]], "relaxed_in": "PBE+D3", "starting_structure": "a measured one from the Crystallography Open Database", "before_relaxation": {"space_group": "Pnma", "cell": {"a": 5.582, "b": 7.591, "c": 5.263}, "sites": [["Er", "4c", 0.0691, 0.25, 0.4815], ["Fe", "4a", 0, 0, 0], ["O", "4c", 0.4594, 0.25, 0.6137], ["O", "8d", 0.1941, 0.5573, 0.691]]}}, "values": {"volume_Å3_per_atom": 11.03, "density_g_per_cm3": 8.17, "formation_energy_eV_per_atom": -2.508, "band_gap_eV": 0.51, "least_direct_gap_eV": 0.51, "magnetic_order_without_4f_moments": "antiferromagnetic", "net_spin_moment_without_4f_moments_μB_per_formula_unit": 0.0, "largest_atomic_spin_moment_without_4f_moments_μB": 3.5}, "measured": ["Measured at an unlisted temperature: a = 5.582 Å, b = 7.591 Å and c = 5.263 Å (Marezio et al., Acta Crystallographica B 26, 2008, 1970; COD 2107087). The relaxed volume is 1.1% smaller. In the measured cell, the relaxed fractional coordinates put every atom within 0.05 Å of its measured place."], "notes_on_the_results": {"notes": ["Relaxed ErFeO₃: space group Pnma, 20 atoms in the primitive cell, 11.03 Å³ per atom, 8.17 g/cm³", "Neighbours: Er has 8 O at 2.20 to 2.67 Å [1 more O at 3.18 Å]. Fe has 6 O (2 at 1.99, 2 at 2.00 and 2 at 2.04 Å) [FeO₆ octahedron]. O1 has 2 Fe at 2.00 Å (141° apart) and 2 Er at 2.20 and 2.26 Å. O2 has 2 Fe at 1.99 and 2.04 Å (143° apart) and 3 Er (1 at 2.25, 1 at 2.45 and 1 at 2.67 Å). The shortest Er–Fe distance is 3.04 Å, Er–Er 3.67 Å and Fe–Fe 3.78 Å.", "Formation energy: −2.508 eV per atom, from hcp Er (space group P6_3/mmc), ferromagnetic bcc Fe (space group Im-3m) and O₂ molecules.", "Magnetism: antiferromagnetic, with no net moment. Spins are opposed in all of the Fe–Fe pairs at 3.78 Å and in all at 3.83 Å. The spins form alternating (110) layers, 2.3 Å apart. The pairs that O bridges at over 140° are Fe–O–Fe at 3.78 Å (141°) and 3.83 Å (143°), all opposed. The moments within atomic spheres, whose radii are about 0.4 of each atom's shortest bond and so grow with it, are Fe ±3.50 μB. Er's 4f moment is left out, since its 4f electrons are held in the core.", "This is the lowest state found from 30 collinear starts. On one structure close to the final one, rougher runs with fewer k-points give the states these energies in meV per Fe, by the share of Fe–Fe pairs that are opposed: this order (all at 3.78 Å and all at 3.83 Å), −223; none at 3.78 Å and all at 3.83 Å, −131; half at 3.78 Å and half at 3.83 Å, −68; none at 3.78 Å and half at 3.83 Å, −54; parallel, 0. With each relaxed and with the full k-points, this state lies 154 meV per Fe below parallel spins. The list leaves out further states, from −42 up. In the list, the states at −131, −68, −54 and 0 are metals.", "Band gap (PBE+D3): 0.51 eV, direct, at the zone-boundary point k = (0, 0.5, 0.5). Here k is in the reciprocal axes of the conventional cell."]}, "run_times": {"this_calculation": ["The learned potential PET-OMat, first guess at the structure, which DFT may not use (20 atoms): 5 s on 4 vCPUs (AMD EPYC).", "Our DFT code, PBE+D3 single point, 22 runs (20 atoms): from 19 s (96 k-points, light settings) to 46 s (96 k-points, spin-polarised, light settings) on 4 vCPUs, summing to 13 min.", "Our DFT code, PBE+D3 single point, 19 runs (spin-polarised): from 10 s (40 atoms, 36 k-points, light settings) to 2.3 min (40 atoms, 48 k-points, light settings) on 16 vCPUs, summing to 8.0 min.", "Our DFT code, PBE+D3 relaxation, 6 runs (spin-polarised): from 52 s (20 atoms, 96 k-points, 9 steps) to 9.9 min (20 atoms, 200 k-points, 12 steps) on 16 vCPUs, summing to 23 min.", "Our DFT code, PBE+D3 single point with band energies, 2 runs (20 atoms, 180 k-points, spin-polarised): 18 s (bands at 40 k-points) and 27 s (bands at 182 k-points) on 16 vCPUs (AMD EPYC).", "s-dftd3, D3 dispersion energies at several volumes (20 atoms): 1 s on 4 vCPUs (Intel Xeon).", "Together these used 9.5 vCPU-hours."]}}